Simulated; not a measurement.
{"formula": "ZnMnF6", "space_group": "R-3", "property": "magnetic ordering temperature, exchange couplings and magnons", "method": {"name": "r²SCAN+U (U = 1.7 eV on Mn) fit to collinear orders' energies, with a classical Monte Carlo", "program": "The DFT code and UppASD 6.0.2", "known_error": "On oxides and fluorides with a U it was mostly too low, and came within a quarter of the measured ordering temperature for 7 of 9 in our first test but only 1 of 11 in a second, where it gave 0.1 to 2 times the measured one, and it was far too high for a ferromagnetic iodide."}, "notes": ["The couplings are from the energies of collinear orders, with the relaxed crystal held. 20 runs were made, in cells of up to 32 atoms. The k-meshes have 24 to 60 points.", "The Curie–Weiss temperature is much rougher than an ordering temperature, and can have the wrong sign where couplings compete.", "A coupling's neighbours are the number of such pairs that an atom of its first site has, on average.", "With the same couplings, quantum spins S would have mean-field and Curie–Weiss temperatures (S + 1)/S times as large as these classical ones.", "With a U the couplings and magnons may still be too strong. Classical spins order too low, which can hide that in the temperature.", "The remaining notes are on the crystal's structure and ground state.", "In our tests on five chlorides and bromides, the gap in r²SCAN with a U was up to 1.5 eV too narrow. We have tested no fluoride, whose gap may be several eV too narrow.", "r²SCAN+U can choose the wrong magnetic order, or give one to a crystal that really has none."], "structure": {"cell": {"a": 4.939, "c": 13.283}, "sites": [["Zn", "3a", 0, 0, 0], ["Mn", "3b", 0, 0, 0.5], ["F", "18f", 0.0207, 0.3823, 0.2457]], "relaxed_in": "r²SCAN+U (U = 1.7 eV on Mn)", "starting_structure": "a calculated one from the Materials Project"}, "values": {"curie_temperature_K": 5.7, "mean_field_temperature_K": 7.4, "curie_weiss_temperature_K": 7.4, "model_keeps_the_order": true, "magnon_bandwidth_meV": 1.9, "spin_wave_stiffness_meV_Å2": 4.9, "exchange_stiffness_pJ_per_m": 0.06, "mean_spins_with_what_they_induce_μB": {"Mn": 3.0}, "chief_couplings": [{"pair": "Mn–Mn", "distance_Å": 4.94, "neighbours": 6, "J_meV": 0.15}, {"pair": "Mn–Mn", "distance_Å": 5.27, "neighbours": 6, "J_meV": 0.2}, {"pair": "Mn–Mn", "distance_Å": 7.22, "neighbours": 6, "J_meV": -0.03}]}, "measured": ["Measured: Curie temperature 9.5 K.", "Measured: Curie-Weiss temperature 6 K (LiSbF6 type)."], "ground_state": {"method": "r²SCAN+U", "program": "dft", "energy_above_hull_meV_per_atom": 0, "magnetic_order": "ferromagnetic"}, "notes_on_the_results": {"notes": ["They are fitted to E = −Σ J e·e over pairs of unit vectors, so a positive J favours parallel spins. There are 7 couplings, out to 9.3 Å, which take in those of longer bonds. Of the couplings, 4 are too small to tell from none, and taken as none. The fit misses the energies by 0.00 meV per spin, where those energies span 1.4 meV per spin.", "All of one atom's couplings add up to: Mn +1.91 meV.", "In the model this order is stable against every small turn, so no spiral, canting or other order lies lower.", "The magnons are from linear spin-wave theory without anisotropy. Their stiffness is the geometric mean of three principal values that run from 4.3 to 6.5 meV Å²."]}, "run_times": {"this_property": ["r²SCAN+U single point, 4 runs (spin-polarised): from 8 s (16 atoms, 50 k-points) to 12 s (32 atoms, 25 k-points) on 4 vCPUs (AMD EPYC), summing to 39 s.", "r²SCAN+U single point, 16 runs (spin-polarised): from 5 s (16 atoms, 60 k-points) to 19 s (32 atoms, 30 k-points) on 16 vCPUs (AMD EPYC), summing to 2.4 min.", "UppASD, classical Heisenberg Monte Carlo temperature scan with the model's ground state and spin waves (1 spin and 9 couplings per cell, supercells of some thousands of spins): 18 s on 16 vCPUs (AMD EPYC).", "Together these used 46 vCPU-minutes."]}}